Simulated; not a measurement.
{"formula": "Sc3Pd2Al4", "space_group": "C2/m", "property": "Bader charges", "method": {"name": "r²SCAN, with Bader's analysis of the density", "program": "our DFT code", "known_error": "In our tests on over 100 crystals, our DFT code's and VASP's mean charges of an element differed by 0.01 e in the median, and by about 0.3 e at most, in perchlorates, where our DFT code's match a calculation with all the electrons."}, "notes": ["Sites are numbered by element in the order of the structure's list, and are given only where an element's atoms differ by 0.05 e or more.", "A Bader charge is not an oxidation state: in a salt it's usually smaller, and in an alloy it also counts how the atoms share the space.", "Our own script averages the atoms' charges, and gives any maximum of the density on a bond between two like atoms of a non-metal or metalloid to those atoms.", "Electrons between the atoms, as in an electride, count as an atom's unless the density has a maximum there."], "values": {"mean_charges_e": {"Sc": 1.49, "Pd": -2.69, "Al": 0.23}, "charges_of_unlike_sites_e": {"Al1": 0.51, "Al2": -0.05}, "mean_basin_volumes_Å3": {"Sc": 11.6, "Pd": 29.6, "Al": 16.4}}, "structure": {"cell": {"a": 9.815, "b": 4.453, "c": 8.347, "beta": 119.02}, "sites": [["Sc", "2a", 0, 0, 0], ["Sc", "4i", 0.3424, 0, 0.3252], ["Pd", "4i", 0.3889, 0, 0.7229], ["Al", "4i", 0.0907, 0, 0.4166], ["Al", "4i", 0.3022, 0, 0.9616]], "relaxed_in": "r²SCAN", "starting_structure": "a calculated one from the Alexandria database"}, "ground_state": {"method": "r²SCAN", "program": "our DFT code", "energy_above_hull_meV_per_atom": 69, "magnetic_order": "none"}, "run_times": {"this_property": ["Our DFT code, r²SCAN single point with Bader charges (9 atoms, 576 k-points): 12 s on 16 vCPUs (AMD EPYC)."]}}